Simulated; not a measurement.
{"formula": "Rb2OsBr4Cl2", "space_group": "C2/m", "property": "altermagnetism and spin splitting", "method": {"name": "r²SCAN+rVV10", "program": "dft", "known_error": "Its classing of a given order agreed with a second analysis for all 137 antiferromagnets in our tests, so it is as sure as the calculated order and structure."}, "notes": ["The values leave out spin–orbit coupling.", "The remaining notes are on the crystal's structure and ground state.", "Without a U, the gap in r²SCAN+rVV10 of a compound with moments on an open d shell can be several times too narrow.", "The magnetic orders were compared without spin–orbit coupling, which is strong on Os, and can change which is lowest.", "r²SCAN+rVV10 can choose the wrong magnetic order, or give one to a crystal that really has none."], "caution": "The crystal's structure or ground state is in some doubt; see the notes after the results.", "structure": {"cell": {"a": 12.26, "b": 7.265, "c": 6.121, "beta": 101.01}, "sites": [["Rb", "4i", 0.3522, 0, 0.2248], ["Os", "2a", 0, 0, 0], ["Br", "8j", 0.1049, 0.245, 0.2455], ["Cl", "4i", 0.1356, 0, 0.7874]], "relaxed_in": "r²SCAN+rVV10", "starting_structure": "a calculated one from the Alexandria database"}, "values": {"is_altermagnet": false, "largest_spin_moment_within_a_sphere_μB": 1.16}, "ground_state": {"method": "r²SCAN+rVV10", "program": "dft", "energy_above_hull_meV_per_atom": 31, "magnetic_order": "antiferromagnetic"}, "notes_on_the_results": {"notes": ["In the calculated order, spins are opposed in all of the Os–Os pairs at 6.12 Å and in all at 7.13 Å. The real crystal's pattern can be another.", "It isn't an altermagnet, since a translation takes one spin's atoms to the other's, which makes the two spins' bands the same at every k-point. None of the orders that were searched is one.", "The remaining notes are on the crystal's structure and ground state.", "By the formula's charges, its Os has four 5d electrons, and in an octahedron spin–orbit coupling usually leaves such an ion with no moment (J = 0). So the real crystal may well have no moments on Os, and no order of them. In our tests K₂OsBr₆ and Ba₂YIrO₆ kept their moments even with the coupling, though both are really non-magnetic (Warzanowski et al., doi:10.1103/PhysRevB.108.125120, 2023; and Hammerath et al., arXiv:1707.06027, 2017)."]}}